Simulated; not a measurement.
{"formula": "Rb2NaHoF6", "space_group": "I4/m", "property": "electronic permittivity and Born charges", "method": {"name": "HSE06 perturbation theory, with the ions held, on the structure from r²SCAN", "program": "our DFT code", "known_error": "In our tests of HSE06 on 19 crystals without moments, the electronic permittivity was typically 2% from the measured one, and at worst 35% too low, but no tested crystal had 4f in the core."}, "notes": ["The indices and the reflectance, at normal incidence, hold well below the gap and above the vibrations, and the polarisability is by Clausius and Mossotti's relation. A single permittivity is a mean over directions, and the single index and the reflectance follow from the mean electronic permittivity. The principal indices are listed lowest first, and the birefringence is their spread.", "Tensors have x along a and y in the plane of a and b, and a Born tensor is that of the atom at its site's listed position, with a row for each direction of the field. An element's sites are numbered in the structure's order.", "The structure's stability wasn't tested in HSE06.", "The remaining notes are on the crystal's structure and ground state.", "Ho is calculated as trivalent, with its 4f electrons held in the core, so their moment and levels are left out. Its PAW file is pslibrary's, regenerated with an added f projector that was set by agreement with VASP.", "The gap in r²SCAN is usually too narrow, but the 4f levels that are left out, above all Pr's and Tb's, can really lie inside a wide gap, and make the real one narrower still."], "structure": {"cell": {"a": 6.21, "c": 8.842}, "sites": [["Rb", "4d", 0, 0.5, 0.25], ["Na", "2a", 0, 0, 0], ["Ho", "2b", 0, 0, 0.5], ["F", "4e", 0, 0, 0.2569], ["F", "8h", 0.2311, 0.2824, 0]], "relaxed_in": "r²SCAN", "starting_structure": "a calculated one from the Materials Project"}, "values": {"electronic_permittivity": 2.01, "refractive_index": 1.42, "principal_refractive_indices": [1.418, 1.418, 1.42], "birefringence": 0.002, "reflectance_below_the_gap": 0.03, "electronic_polarisability_Å3_per_formula_unit": 10.3, "electronic_permittivity_tensor": [[2.01, 0, 0], [0, 2.01, 0], [0, 0, 2.02]], "born_charges_e": [{"site": "Rb", "mean": 1.21, "tensor": [[1.2, -0.01, 0], [0.01, 1.2, 0], [0, 0, 1.23]]}, {"site": "Na", "mean": 1.13, "tensor": [[1.13, 0.01, 0], [-0.01, 1.13, 0], [0, 0, 1.13]]}, {"site": "Ho", "mean": 3.37, "tensor": [[3.37, 0.01, 0], [-0.01, 3.37, 0], [0, 0, 3.36]]}, {"site": "F1", "mean": -1.15, "tensor": [[-0.95, 0, 0], [0, -0.95, 0], [0, 0, -1.55]]}, {"site": "F2", "mean": -1.15, "tensor": [[-1.33, -0.3, 0], [-0.29, -1.17, 0], [0, 0, -0.96]]}]}, "ground_state": {"method": "r²SCAN", "program": "our DFT code", "energy_above_hull_meV_per_atom": 0, "magnetic_order_without_4f_moments": "none"}, "run_times": {"this_property": ["Our DFT code, HSE06 single point (10 atoms, 16 k-points): 17 s on 16 vCPUs (AMD EPYC).", "Our DFT code, HSE06 DFPT permittivity and Born charges with their ground state (10 atoms, 16 k-points, 48-point k-mesh for the field's response in a reduced basis, 288-point k-mesh for the sum of the electric susceptibility, 2×2×2 k-mesh for the exact exchange in that response): 33 min on 32 vCPUs (AMD EPYC).", "Together these used 18 vCPU-hours."]}}